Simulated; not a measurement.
{"formula": "Ni3TeO6", "space_group": "R3", "property": "band gap and magnetic moments under pressure", "method": {"name": "r²SCAN+U (U = 2.4 eV on Ni), from cells of slightly less and more volume with the shape and atoms relaxed, at 0 K", "program": "dft", "known_error": "In our tests of r²SCAN on nine mostly stiff crystals without moments, the gap's dE/d ln V was on average 1.0 eV from the measured one and its dE/dP 7 meV per GPa, though a soft crystal's error per GPa can be many times that, and those tests say nothing of a magnet's slopes."}, "notes": ["The slopes leave out spin–orbit coupling, which can change them.", "The remaining notes are on the crystal's structure and ground state.", "In our tests on oxides of divalent Mn or Ni, the gap in r²SCAN with a U was mostly too narrow, by up to 1.8 eV.", "r²SCAN+U can choose the wrong magnetic order, or give one to a crystal that really has none."], "values": {"gap_slope_with_pressure_meV_per_GPa": 21.0, "gap_slope_with_log_volume_eV": -3.81, "least_direct_gap_slope_with_log_volume_eV": -4.01, "log_moment_slope_with_log_volume": 0.05, "hydrostatic_bulk_modulus_GPa": 182}, "structure": {"cell": {"a": 5.117, "c": 13.805}, "sites": [["Ni", "3a", 0, 0, 0], ["Ni", "3a", 0, 0, 0.2026], ["Ni", "3a", 0, 0, 0.4933], ["Te", "3a", 0, 0, 0.694], ["O", "9b", 0.0309, 0.6916, 0.7641], ["O", "9b", 0.0406, 0.3706, 0.2694]], "relaxed_in": "r²SCAN+U (U = 2.4 eV on Ni)", "starting_structure": "a measured one from the Crystallography Open Database"}, "ground_state": {"method": "r²SCAN+U", "program": "dft", "energy_above_hull_meV_per_atom": 0, "band_gap_eV": 2.37, "band_gap_with_spin_orbit_eV": 2.37, "magnetic_order": "antiferromagnetic"}, "notes_on_the_results": {"notes": ["With 2% less and more volume (steps of 0.02 in ln V), and the shape and atoms relaxed, in the same magnetic order, the pressure changes by +3.81 and −3.46 GPa, which is a bulk modulus of 182 GPa. Each 1% of volume changes a by 0.30% and c by 0.40%.", "The r²SCAN+U gap changes by +77 meV when squeezed and by −76 meV when stretched, so dE/d ln V is −3.81 eV and dE/dP is 21.0 meV per GPa.", "The least direct gap changes by +80 meV when squeezed and by −80 meV when stretched, so its dE/d ln V is −4.01 eV and its dE/dP is 22.1 meV per GPa.", "The integral of the spin density's size, which is 0.59 μB per atom, changes by −0.09% when squeezed and by +0.09% when stretched, so d ln m/d ln V is 0.05."]}, "run_times": {"this_property": ["r²SCAN+U relaxation in a fixed cell, 5 runs (20 atoms, 242 k-points, spin-polarised): from 16 s (1 step) to 50 s (5 steps) on 16 vCPUs (AMD EPYC), summing to 2.8 min.", "r²SCAN+U single point with band energies, 3 runs (20 atoms, 242 k-points, bands at 34 k-points, spin-polarised): 20 to 32 s each on 16 vCPUs (AMD EPYC), summing to 72 s.", "Together these used 65 vCPU-minutes."]}}